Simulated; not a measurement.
{"property": "capture of carriers at a defect's level", "host": "α-Al₂O₃", "formula": "Al2O3", "space_group": "R-3c", "defect": "C on a site of Al next to C on a site of O", "symbol": "C_Al–C_O", "level": "(+3/+2)", "method": "Every value is calculated by DFT, and not measured, in our plane-wave PAW DFT code. Each is under its method's name: the screened hybrid HSE06; DD-r²SCAN, which is r²SCAN with a share of 1/ε∞ = 0.322 of unscreened exact exchange; the middle-range hybrid HISS; or plain r²SCAN, whose gap is too narrow. The cell has 190 sites, on r²SCAN's lattice, with one mean-value k-point and smooth cutoffs centred on 510 eV (HSE06 and HISS) and 540 eV (DD-r²SCAN and r²SCAN). Each charge's start came from a search of many sites, shapes and spins in r²SCAN and HSE06, on an earlier build. HSE06 relaxed those starts. To find two states that a downhill path joins, one charge's structure is then given the other charge and relaxed. Each method relaxed both states at those spins, and followed each along the line through the minima, with closed shells kept unpolarised. Lower electronic states were searched for at both minima's structures, and not at the other points. The points take a looser SCF tolerance than the default, which moved a test's energy by under 0.2 meV. Where the carrier leaves its orbital on the defect, the difference of the two curves is extended as a straight line. Levels have Kumagai and Oba's correction (Phys. Rev. B 89, 195205), and count from that method's own band edges. The ions beyond the cell are added, as a second vibration that a point charge displaces, to the relaxation energies, Huang–Rhys factors, light, barriers and cross-sections. Cross-sections follow Alkauskas, Yan and Van de Walle (Phys. Rev. B 90, 075202), on each method's anharmonic curves. All take HSE06's electron–phonon coupling with the bands within 26 meV of the edge, uncorrected for the cell's charge, and a point charge's Sommerfeld factor at HSE06's harmonic mean mass. That analysis is by our own code. There is no spin–orbit coupling, dispersion term, vibrational entropy or narrowing of the gap by vibrations.", "lab_check": {"result": "This kind missed most of the marks that were set before it was compared with measurements. Only its levels passed. The figures are HSE06's, mostly for Si, Ge and GaN, and no gate oxide or silicon nitride was checked.", "levels": "Passed in HSE06 and DD-r²SCAN, and missed in the other two. 55 of 57 were found, and missed by 0.13 eV on average (10% of the gap), and by up to 0.67. DD-r²SCAN's missed by 0.13, HISS's by 0.18 and r²SCAN's by 0.28. Differences within a host missed by 0.14 eV, which is 90% of their mean size, though those over 0.2 eV had the right sign in 93% of pairs. The only three in oxides (Ga₂O₃ and ZnO) were all about 0.4 eV too shallow (34 to 71% of their depth). HSE06's gaps of GaN and AlN are 8% too narrow, and the other hybrids' 5 to 16% too wide. Oxides' gaps may be further off.", "relaxation_energies": "Missed. 20 were too large by 0.17 eV on average (53% of the measured mean), as an offset and not a factor, and the other hybrids' were larger still. In GaN about 0.07 eV of that comes from how the measured ones are defined. Changes within a host were good to 28%, and those over 0.1 eV had the right sign in 96% of pairs. Ten phonon energies were 37% too low, largely as they leave out the ions beyond the cell.", "light": "Missed. All 16 energies were too low, by 0.45 eV on average (17%; DD-r²SCAN's missed by 12% and HISS's by 11%) and by up to 1.3 in ZnO, though changes over 0.2 eV within a host all had the right sign. Ten widths in GaN were within 11% on average, but their order was unreliable.", "cross_sections": "Missed badly. 30 of 44 got a value. The 16 that release under three times their relaxation energy were off by a median factor of 10, and by up to 10⁵. The other 14 were off by a median factor of about 6,000, and by up to 10¹⁰ or more, nearly all too low, as were all 7 at attractive centres.", "barriers": "Missed. The cross-sections' own had a value for only 11, which missed by 0.02 eV on average, or as much as their size. Of the 16 classical barriers on the curves, 8 were under 0.1 eV, and the rest were 0.12 to 2.3 eV. So a high barrier or a small cross-section here doesn't show that the real capture is slow."}, "known_error": "A random sample, of 69 levels of 25 defects, was repeated in HSE06 in a cell about twice as large, at one k-point. In gaps over 2 eV the levels moved by 0.3% of the gap on average, the relaxation energies by 1.5% of their mean and the barriers by 5% of theirs. In narrower gaps those were 1.3%, 7% and 27%, the last mostly in a few cases. Cross-sections typically moved under twofold, but at worst by over 10⁵ (in Ge). By the later, fuller set of those repeats, about one in nine distances between the minima, and one in seven Huang–Rhys factors, moved by 10% or more. Searching 26 crossings in all coordinates changed their barriers by about 20% of their mean, and lowered 5 by over 0.1 eV. In a small cell, VASP's HSE06 repeated 172 sums of the two relaxation energies to 0.3% of their mean in the wider gaps, and to 0.5% in the narrower. In one more it ended in another electronic state, and was 55% higher. A barrier that rests on an extended curve is rough. Searching 61 defects again, with three times the random moves, found a lower state at 7 of their 183 stable charges (4%).", "definitions": "Q is the mass-weighted distance along the straight line from the higher charge's minimum (x = 0) to the lower's (x = 1). A charge's relaxation energy is its energy at the other's structure above its own minimum. Its phonon energy is from the cell's curvature along Q about that minimum, and its Huang–Rhys factor counts the phonons in its relaxation. A barrier on the curves is the least classical energy at which the two states meet, with the carrier at its band's edge. Tunnelling or a crossing off the line can make a real activation energy far lower, and a repulsive centre's field adds to it. Marcus's is (released − λ)²/4λ, for the mean relaxation energy λ, where the two are within twofold. A capture is inverted if it releases more than the final charge's relaxation energy. Light's energies are vertical ones, between the level and that band's edge. They're given where they lie in the gap and both charges keep the carrier on the defect, and don't show that it glows. A width is at half height, for a Gaussian. It takes one vibration along the line for all those in the cell, and so is narrower than they would give wherever soft and stiff ones both take part. A cross-section is for direct capture by many phonons alone, into one final structure, and is the coefficient over √(3kT/m), with the density-of-states mass. It leaves out capture through excited or hydrogen-like states, other vibrations, Auger capture and light, so a real one can be far larger. The carrier is taken to be in its band, though many oxides trap holes by themselves. A host's atom between the sites, with an empty site beside it, has sometimes just swung aside by about 1 Å, with its bonds whole. A small v is a vacancy.", "notes_with_values_in_HSE06_unless_they_name_another_method": ["Some of these results are doubtful; see the notes after them."], "band_gap_eV": {"HSE06": 8.11, "DD-r²SCAN": 10.15, "HISS": 9.45, "r²SCAN": 7.15}, "level_above_valence_band_eV": {"HSE06": 5.15, "DD-r²SCAN": 6.23, "HISS": 5.87, "r²SCAN": 4.3}, "distance_between_the_minima_u½Å": {"HSE06": 2.05, "DD-r²SCAN": 2.08, "HISS": 2.1, "r²SCAN": 2.02}, "longest_move_of_an_atom_Å": {"HSE06": 0.18, "DD-r²SCAN": 0.19, "HISS": 0.19, "r²SCAN": 0.18}, "part_of_each_relaxation_energy_from_ions_beyond_the_cell_eV": 0.39, "states": [{"charge": 3, "net_spin_μB": 0, "structure_in_HSE06": "One C lies 0.62 Å from a 6-fold site of Al, with 3 O at 1.37 to 1.49 Å and 1 C at 1.50 Å. One C lies 0.90 Å from a 6-fold site of Al, with 2 O at 1.46 to 1.48 Å, 1 C at 1.50 Å and 1 Al at 2.16 Å. A 4-fold site of O is empty, 2.39 Å from the C and 1.51 Å from the C. Those two atoms are 1.50 Å apart.", "relaxation_energy_eV": {"HSE06": 1.78, "DD-r²SCAN": 1.9, "HISS": 1.92, "r²SCAN": 1.74}, "phonon_energy_meV": {"HSE06": 52, "DD-r²SCAN": 54, "HISS": 53, "r²SCAN": 52}, "Huang_Rhys_factor": {"HSE06": 30.0, "DD-r²SCAN": 32.0, "HISS": 32.0, "r²SCAN": 29.0}}, {"charge": 2, "net_spin_μB": 1, "structure_in_HSE06": "One C lies 0.62 Å from a 6-fold site of Al, with 3 O at 1.38 to 1.48 Å and 1 C at 1.49 Å. One C lies 0.93 Å from a 6-fold site of Al, with 2 O at 1.46 to 1.47 Å, 1 C at 1.49 Å and 1 Al at 2.06 Å. A 4-fold site of O is empty, 2.41 Å from the C and 1.61 Å from the C. Those two atoms are 1.49 Å apart.", "relaxation_energy_eV": {"HSE06": 1.75, "DD-r²SCAN": 1.88, "HISS": 1.91, "r²SCAN": 1.71}, "phonon_energy_meV": {"HSE06": 54, "DD-r²SCAN": 56, "HISS": 56, "r²SCAN": 55}, "Huang_Rhys_factor": {"HSE06": 28.0, "DD-r²SCAN": 30.0, "HISS": 31.0, "r²SCAN": 28.0}}], "electron_capture": {"reaction": "C_Al–C_O(+3) + e⁻ → C_Al–C_O(+2)", "centre": "attractive", "energy_released_eV": {"HSE06": 2.96, "DD-r²SCAN": 3.92, "HISS": 3.57, "r²SCAN": 2.85}, "barrier_rests_on_an_extended_curve_in": "HSE06, DD-r²SCAN, HISS and r²SCAN", "Marcus's_barrier_eV": {"HSE06": 0.2, "DD-r²SCAN": 0.54, "HISS": 0.36, "r²SCAN": 0.18}, "emitted_light_eV": {"HSE06": 1.22, "DD-r²SCAN": 2.03, "HISS": 1.66, "r²SCAN": 1.14}, "its_width_at_0_K_eV": {"HSE06": 0.75, "DD-r²SCAN": 0.8, "HISS": 0.8, "r²SCAN": 0.74}, "absorbed_light_that_frees_the_carrier_eV": {"HSE06": 4.74, "DD-r²SCAN": 5.81, "HISS": 5.49, "r²SCAN": 4.6}, "direct_multiphonon_cross_section_at_300_K_cm²": {"HSE06": 1.4e-14, "DD-r²SCAN": 9.4e-18, "HISS": 4.5e-16, "r²SCAN": 2e-14}, "its_range_among_the_hybrids_in_decades": 3.2, "in_HSE06": {"coupling_eV_per_u½Å": 0.12, "coupling_taken_at": "C_Al–C_O(+2)", "Sommerfeld_factor_at_300_K": 30.0, "coefficient_at_300_K_cm³_per_s": 2.7e-07, "cross_section_cm²": {"150 K": 1.6e-14, "450 K": 2e-14}, "its_activation_energy_near_300_K_eV": 0.01}}, "hole_capture": {"reaction": "C_Al–C_O(+2) + h⁺ → C_Al–C_O(+3)", "centre": "repulsive", "energy_released_eV": {"HSE06": 5.15, "DD-r²SCAN": 6.23, "HISS": 5.87, "r²SCAN": 4.3}, "barrier_on_the_curves_eV": {"DD-r²SCAN": "over 2.5", "HISS": "over 2.5"}, "Marcus's_barrier_eV": {"HSE06": 1.63, "DD-r²SCAN": 2.49, "HISS": 2.05, "r²SCAN": 0.96}, "emitted_light_eV": {"HSE06": 3.38, "DD-r²SCAN": 4.33, "HISS": 3.95, "r²SCAN": 2.56}, "its_width_at_0_K_eV": {"HSE06": 0.79, "DD-r²SCAN": 0.82, "HISS": 0.82, "r²SCAN": 0.78}, "absorbed_light_that_frees_the_carrier_eV": {"HSE06": 6.9, "DD-r²SCAN": 8.11, "HISS": 7.78, "r²SCAN": 6.01}, "doubts_on_the_cross_section": "A point charge overstates the repulsion of so heavy or weakly screened a carrier.", "direct_multiphonon_cross_section_at_300_K_cm²": {"HSE06": "under 1e-24", "DD-r²SCAN": "under 1e-24", "HISS": "under 1e-24", "r²SCAN": "under 1e-24"}, "in_HSE06": {"coupling_eV_per_u½Å": 0.013, "coupling_taken_at": "C_Al–C_O(+3)", "Sommerfeld_factor_at_300_K": 5.9e-06}}, "agreement_between_methods": {"the_level_lies": {"in the gap's upper half": "HSE06, DD-r²SCAN, HISS and r²SCAN"}, "the_lower_barrier_on_the_curves_is": {"the electron's": "HSE06, DD-r²SCAN, HISS and r²SCAN"}, "the_electron's_capture_is": {"inverted": "HSE06, DD-r²SCAN, HISS and r²SCAN"}, "the_hole's_capture_is": {"inverted": "HSE06, DD-r²SCAN, HISS and r²SCAN"}, "range_of_λ_among_the_hybrids_as_percent_of_its_mean": 8}, "atoms_in_HSE06": {"orbital_that_takes_the_carrier": "By Löwdin's projections at x = 0.5 and one k-point, which can make like atoms differ, it has 34% on Al1 (mostly p), 20% on Al3 (mostly p), 10% on C2 (mostly p) and 7% on O6 (mostly p), and 2% on the half of the atoms that is furthest from the defect.", "bonds_and_near_distances_that_change_most_Å_from_+3_to_+2": ["Al1–Al3 3.02 → 2.71", "Al1–O7 1.833 → 1.953", "Al4–O4 2.034 → 1.926", "Al5–O6 2.034 → 1.930", "Al6–O6 1.924 → 1.825", "Al2–O4 1.883 → 1.981", "Al2–C2 2.160 → 2.065"], "columns": "atom | place at x = 0, in Å from the defect's middle | move to x = 1, in Å | moments at x = 0 and 1, in μB | Bader charges likewise", "nearest_atoms": ["C1 | 0.56 -1.09 -0.10 | 0.02 0.01 -0.04 | 0.00 0.00 | 1.52 1.50", "C2 | -0.10 0.16 -0.57 | 0.07 0.00 -0.10 | 0.00 0.09 | 0.41 0.41", "O1 | -0.35 -1.90 0.53 | 0.01 0.03 -0.02 | 0.00 0.00 | -1.43 -1.43", "O2 | 1.76 -0.80 0.58 | 0.01 0.01 -0.02 | 0.00 0.00 | -1.43 -1.43", "O3 | -1.13 -0.40 -1.46 | 0.03 -0.01 -0.05 | 0.00 0.01 | -1.45 -1.46", "O4 | 0.85 0.72 -1.55 | 0.07 -0.05 -0.12 | 0.00 0.02 | -1.45 -1.46", "O5 | 1.01 -1.79 -1.33 | 0.03 -0.03 -0.01 | 0.00 0.00 | -1.40 -1.40", "Al1 | -2.26 0.81 1.60 | 0.17 0.06 -0.05 | 0.00 0.29 | 2.56 2.04", "Al2 | 0.25 2.29 -0.69 | -0.03 -0.07 0.05 | 0.00 0.05 | 2.57 2.57", "Al3 | 0.33 2.29 2.09 | -0.12 -0.08 -0.03 | 0.00 0.20 | 2.57 2.43", "O6 | -1.36 2.04 2.77 | -0.05 0.07 0.16 | 0.00 0.08 | -1.73 -1.77", "Al4 | 2.71 0.81 -2.38 | 0.00 -0.01 -0.01 | 0.00 0.00 | 2.59 2.59", "O7 | -3.59 0.82 2.86 | 0.03 -0.01 -0.02 | 0.00 0.00 | -1.73 -1.72", "Al5 | -2.11 0.81 4.21 | -0.01 0.03 -0.01 | 0.00 0.01 | 2.59 2.59", "Al6 | -2.10 3.57 3.67 | -0.02 0.03 0.04 | 0.00 0.01 | 2.59 2.59"]}, "curves_in_HSE06": {"columns": "x | Q in u½Å | the cell's energy in eV above its own minimum, of C_Al–C_O(+3) | of C_Al–C_O(+2). Brackets mark a point that the curve leaves out, as one charge's electrons are changing their state there or before it, and a dash one that wasn't obtained.", "points": ["-1.39 | -2.85 | 2.599 | –", "-1.02 | -2.09 | 1.399 | –", "-0.67 | -1.36 | 0.599 | (2.927)", "-0.32 | -0.66 | 0.139 | (2.184)", "0.00 | 0.00 | 0.000 | 1.350", "0.25 | 0.51 | 0.086 | 0.784", "0.50 | 1.02 | 0.344 | 0.357", "0.75 | 1.54 | 0.775 | 0.091", "1.00 | 2.05 | 1.381 | 0.000", "1.31 | 2.69 | 2.378 | 0.147", "1.63 | 3.33 | 3.660 | 0.608", "1.95 | 3.98 | 5.228 | 1.407", "2.27 | 4.66 | 7.134 | 2.608"]}, "host_crystal": {"primitive_cell_Å": ["-4.7596 0.0000 0.0000", "2.3798 -4.1219 0.0000", "-2.3798 1.3740 4.3321"], "supercell_matrix": [[-2, -3, -1], [0, 2, -1], [3, 0, -1]], "nearest_image_Å": 12.7, "means_over_directions_in_r²SCAN": {"optical_permittivity": 3.1, "static_permittivity": 10.1, "mean_longitudinal_optical_phonon_meV": 108}, "masses_of_one_band_and_valley_in_HSE06": {"electron": {"density_of_states": 0.38, "harmonic_mean": 0.38}, "hole": {"density_of_states": 2.1, "harmonic_mean": 0.9}}}, "notes_on_the_results": {"notes_with_values_in_HSE06_unless_they_name_another_method": ["This C_Al–C_O(+2) lies 1.57 eV above the lowest that was found at that charge, and so is metastable. The level between the two charges' lowest states is at 3.58 eV from the valence band's edge.", "C_Al–C_O(+2) is never the lowest charge (a negative U), by at least 0.50 eV: +3 and 0 are equal at 3.09 eV from the valence band's edge."]}, "run_times": ["HSE06 relaxation and search for lower electronic states in our DFT code, 4 runs (190 atoms): 17 to 28 s each on one H100.", "HSE06 in our DFT code: both charges' relaxations, the points of both curves, and the searches for lower electronic states (190 atoms): 138 s on one H100.", "HSE06 relaxation of the perfect supercell, and band edges in the primitive cell, in our DFT code (190 atoms): 22 s on one H200.", "HSE06 electron–phonon couplings with the band edges in our DFT code (190 atoms): 110 s on one H100.", "DD-r²SCAN in our DFT code: both charges' relaxations, the points of both curves, and the searches for lower electronic states (190 atoms): 185 s on one H100.", "DD-r²SCAN relaxation of the perfect supercell, and band edges in the primitive cell, in our DFT code (190 atoms): 14 s on one H200.", "HISS in our DFT code: both charges' relaxations, the points of both curves, and the searches for lower electronic states (190 atoms): 184 s on one H100.", "HISS relaxation of the perfect supercell, and band edges in the primitive cell, in our DFT code (190 atoms): 28 s on one H200.", "r²SCAN in our DFT code: both charges' relaxations, the points of both curves, and the searches for lower electronic states (190 atoms): 700 s on 32 vCPUs (AMD EPYC 9755).", "r²SCAN relaxation of the perfect supercell, and band edges in the primitive cell, in our DFT code (190 atoms): 12 s on 32 vCPUs (AMD EPYC)."]}